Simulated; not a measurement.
{"material": "Al0.83Sc0.17N with La on 8.33% of the cation sites, stress-free", "series": ["Wurtzites with 4 La on cation sites, in a cell of 48 formula units, stress-free: the host changes", "Al0.83Sc0.17N with 4 X on cation sites, in a cell of 48 formula units, stress-free: the element X changes", "Al0.83Sc0.17N with n La on cation sites, in a cell of 48 formula units, stress-free: the number n changes"], "method": "Plane-wave PAW DFT in our DFT code, with static nuclei, in a neutral periodic cell of 48 formula units, Al36Sc8La4N48. Structures were searched with the learned potential PET-MAD, which also proposed the steps, and relaxed on r²SCAN+rVV10's forces at the k-point (¼, ¼, ¼). Values in r²SCAN, PBEsol and LDA are each relaxed again in that functional, on its own lattice, and HSE06's are single points on the r²SCAN+rVV10 structures. Energies, gaps and charges are taken on four k-points that include Γ, after a search for lower electronic states, which also tries spin in the main method, and in the others if the gap is narrow. A gap is between the last filled and the first empty level there, a defect's included. The smooth cutoff is centred at 570 eV, or 510 eV in HSE06. The cell's size and c/a are free, and it keeps its hexagonal or cubic shape. The cations are in one fixed quasi-random arrangement. Coordinations are Hoppe's effective ones, with their weighted bond lengths. The layered structure is the wurtzite's own cell, relaxed with each column's mean buckling held at zero, so it needn't be a minimum. Rock salt and zinc blende have a quasi-random arrangement of their own. Two cells' levels are lined up by the mean electrostatic potential at their N atoms. There is no vibrational, surface or interface energy.", "known_errors": ["The checks against measurements give mean differences, for r²SCAN+rVV10 unless another method is named. Our marks were set beforehand. A value's is in brackets, and changes between compositions or stresses have to be within 50% of their size, with 80% going the right way.", "The lattice constant a, against AlScN and GaScN films: 0.8% off on 13 values (mark 1%); the changes are 31% off; 9 of 9 go the right way. This met our marks.", "The ratio c/a, against AlScN, AlBN, GaScN and ZnMgO films: 0.9% off on 20 values (mark 1.5%); the changes are 33% off; 12 of 12 go the right way. This met our marks.", "The HSE06 gap, against AlScN, AlBN, AlYN and ZnMgO films: 12% off on 13 values (mark 10%); the changes are 39% off; 7 of 8 go the right way. This missed our marks.", "The dopant's share past which rock salt is lower than wurtzite, against where it first appears in films: 33% off on 4 values (mark 25%). This missed our marks. It's 49% against 35 to 40% in AlScN, 37% against 58% in ZnMgO, and 19% against 30% in AlCrN.", "Other dopants weren't checked, nor the effects of vacancies or strain.", "VASP's r²SCAN+rVV10 differs by 1% on 7 energies (of 339 meV per formula unit on average).", "In undoped crystals, on 33 energies (of 350 meV per formula unit on average), the differences from the RPA are 3% for r²SCAN+rVV10, 5% for r²SCAN, 9% for PBEsol, 6% for LDA and 4% for HSE06.", "A doped cell's stress-free phases are searched twice, the second time harder. So a lower form may remain.", "Another quasi-random arrangement of the dopants changed 36 energies between phases by 5% on average, and 27 meV per formula unit at most."], "energy_over_the_wurtzite_phase_meV_per_formula_unit": {"layered hexagonal (held flat)": {"r²SCAN+rVV10": 209.5, "r²SCAN": 218.1, "PBEsol": 162.6, "LDA": 160.5, "HSE06": 205.1, "methods_agree_on_the_sign": "yes"}, "rock salt": {"r²SCAN+rVV10": 329.8, "r²SCAN": 367.9, "PBEsol": 237.3, "LDA": 228.1, "HSE06": 333.8, "methods_agree_on_the_sign": "yes"}, "zinc blende": {"r²SCAN+rVV10": 68.2, "r²SCAN": 68.0, "PBEsol": 66.4, "LDA": 67.8, "HSE06": 73.2, "methods_agree_on_the_sign": "yes"}}, "lowest_of_these": {"r²SCAN+rVV10": "wurtzite", "r²SCAN": "wurtzite", "PBEsol": "wurtzite", "LDA": "wurtzite", "HSE06": "wurtzite"}, "changes": {"from": "AlN with Sc on 16.7% of the cation sites, stress-free", "the layered hexagonal (held flat) phase's energy over the wurtzite phase's, in meV per formula unit": {"r²SCAN+rVV10": 66.8, "r²SCAN": 64.8, "PBEsol": 57.3, "LDA": 62.5, "HSE06": 64.5, "methods_agree_on_the_sign": "yes"}, "the rock salt phase's energy over the wurtzite phase's, in meV per formula unit": {"r²SCAN+rVV10": 123.4, "r²SCAN": 117.8, "PBEsol": 118.9, "LDA": 128.5, "HSE06": 129.5, "methods_agree_on_the_sign": "yes"}, "the zinc blende phase's energy over the wurtzite phase's, in meV per formula unit": {"r²SCAN+rVV10": -7.9, "r²SCAN": -7.8, "PBEsol": -4.3, "LDA": -4.8, "HSE06": -7.1, "methods_agree_on_the_sign": "yes"}, "the wurtzite phase's gap, in eV": {"r²SCAN+rVV10": -1.37, "r²SCAN": -1.35, "PBEsol": -1.26, "LDA": -1.27, "HSE06": -1.43, "methods_agree_on_the_sign": "yes"}, "the wurtzite phase's last filled and first empty levels, in eV": {"HSE06": [0.68, -0.76]}}, "phases": {"wurtzite": {"search": "PET-MAD relaxed 51 starts, of which 51 kept this phase, and r²SCAN+rVV10 refined 2.", "r²SCAN+rVV10": {"a_A": 3.256, "c_A": 5.09, "c_over_a": 1.563, "mean_u": 0.3894, "least_and_most_buckling_of_a_column_A": [0.21, 0.68], "volume_per_cation_site_A3": 23.37, "by_element": {"Al": {"coordination": 3.9, "bond_A": 1.912, "bader_charge_e": 2.49}, "La": {"coordination": 4.0, "bond_A": 2.312, "bader_charge_e": 1.78}, "Sc": {"coordination": 3.9, "bond_A": 2.081, "bader_charge_e": 1.88}, "N": {"coordination": 3.6, "bond_A": 1.938, "bader_charge_e": -2.33}}}, "r²SCAN": {"a_A": 3.261, "c_A": 5.101}, "PBEsol": {"a_A": 3.262, "c_A": 5.079}, "LDA": {"a_A": 3.236, "c_A": 5.034}, "gap_eV": {"r²SCAN+rVV10": 2.89, "r²SCAN": 2.93, "PBEsol": 2.48, "LDA": 2.46, "HSE06": 3.73}}, "layered hexagonal (held flat)": {"r²SCAN+rVV10": {"a_A": 3.451, "c_A": 4.347, "c_over_a": 1.26, "mean_u": 0.5, "least_and_most_buckling_of_a_column_A": [0.0, 0.0], "volume_per_cation_site_A3": 22.42, "by_element": {"Al": {"coordination": 4.3, "bond_A": 1.967, "bader_charge_e": 2.5}, "La": {"coordination": 4.9, "bond_A": 2.336, "bader_charge_e": 1.76}, "Sc": {"coordination": 4.7, "bond_A": 2.11, "bader_charge_e": 1.88}, "N": {"coordination": 4.2, "bond_A": 1.996, "bader_charge_e": -2.33}}}, "r²SCAN": {"a_A": 3.457, "c_A": 4.355}, "PBEsol": {"a_A": 3.46, "c_A": 4.327}, "LDA": {"a_A": 3.434, "c_A": 4.285}, "gap_eV": {"r²SCAN+rVV10": 1.94, "r²SCAN": 1.96, "PBEsol": 1.61, "LDA": 1.57, "HSE06": 2.67}, "last_filled_and_first_empty_levels'_shifts_from_the_wurtzite_phase_eV": {"HSE06": [0.66, -0.39]}}, "rock salt": {"search": "PET-MAD relaxed 51 starts, of which 51 kept this phase, and r²SCAN+rVV10 refined 2.", "r²SCAN+rVV10": {"a_A": 4.288, "volume_per_cation_site_A3": 19.72, "by_element": {"Al": {"coordination": 5.2, "bond_A": 2.033, "bader_charge_e": 2.51}, "Sc": {"coordination": 5.6, "bond_A": 2.183, "bader_charge_e": 1.89}, "La": {"coordination": 5.8, "bond_A": 2.396, "bader_charge_e": 1.78}, "N": {"coordination": 4.9, "bond_A": 2.061, "bader_charge_e": -2.35}}}, "r²SCAN": {"a_A": 4.301}, "PBEsol": {"a_A": 4.279}, "LDA": {"a_A": 4.244}, "gap_eV": {"r²SCAN+rVV10": 1.71, "r²SCAN": 1.8, "PBEsol": 1.2, "LDA": 1.14, "HSE06": 2.52}, "last_filled_and_first_empty_levels'_shifts_from_the_wurtzite_phase_eV": {"HSE06": [0.58, -0.63]}}, "zinc blende": {"search": "PET-MAD relaxed 51 starts, of which 51 kept this phase, and r²SCAN+rVV10 refined 2.", "r²SCAN+rVV10": {"a_A": 4.543, "volume_per_cation_site_A3": 23.43, "by_element": {"Al": {"coordination": 4.0, "bond_A": 1.913, "bader_charge_e": 2.48}, "Sc": {"coordination": 4.0, "bond_A": 2.076, "bader_charge_e": 1.86}, "La": {"coordination": 4.0, "bond_A": 2.32, "bader_charge_e": 1.78}, "N": {"coordination": 3.6, "bond_A": 1.937, "bader_charge_e": -2.32}}}, "r²SCAN": {"a_A": 4.55}, "PBEsol": {"a_A": 4.546}, "LDA": {"a_A": 4.509}, "gap_eV": {"r²SCAN+rVV10": 2.93, "r²SCAN": 2.97, "PBEsol": 2.46, "LDA": 2.46, "HSE06": 3.69}, "last_filled_and_first_empty_levels'_shifts_from_the_wurtzite_phase_eV": {"HSE06": [-0.14, -0.18]}}}, "r²SCAN+rVV10_structure_of_the_wurtzite_phase": {"cell_A": [[9.769, 0.0, 0.0], [0.0, 11.28, 0.0], [0.0, 0.0, 10.179]], "fractional_positions": {"Al": "0.0054 0.0010 0.9990; 0.1636 0.2430 0.0130; 0.0004 0.1566 0.2524; 0.1653 0.4003 0.2556; 0.9961 0.9950 0.4979; 0.1624 0.2375 0.4940; 0.0014 0.1447 0.7448; 0.0075 0.4966 0.0235; 0.1701 0.7577 0.9917; 0.1690 0.9287 0.2460; 0.9992 0.5016 0.5068; 0.1632 0.7563 0.5135; 0.9988 0.6770 0.7520; 0.1651 0.9195 0.7517; 0.3263 0.0015 0.0016; 0.4904 0.2476 0.9955; 0.3366 0.1700 0.2483; 0.5041 0.4047 0.2665; 0.5036 0.2393 0.4991; 0.3326 0.1492 0.7492; 0.3252 0.4903 0.0234; 0.4972 0.7660 0.9980; 0.5025 0.9270 0.2486; 0.5032 0.7592 0.5028; 0.4980 0.9197 0.7494; 0.8395 0.2405 0.0111; 0.6640 0.1633 0.2522; 0.6705 0.9972 0.5008; 0.8345 0.2351 0.4975; 0.6659 0.1548 0.7447; 0.8332 0.7671 0.9888; 0.8274 0.9297 0.2480; 0.6699 0.5048 0.5024; 0.8350 0.7541 0.5159; 0.6667 0.6879 0.7427; 0.8376 0.9192 0.7480", "La": "0.1782 0.4019 0.7573; 0.0013 0.6877 0.2509; 0.8348 0.4036 0.7512; 0.6506 0.5096 0.9950", "Sc": "0.3314 0.9987 0.4906; 0.4966 0.4101 0.7239; 0.3383 0.6776 0.2342; 0.3317 0.5038 0.4712; 0.3407 0.6734 0.7492; 0.6663 0.0024 0.9904; 0.8355 0.4049 0.2517; 0.6635 0.6821 0.2580", "N": "0.0003 0.9991 0.1885; 0.1647 0.2377 0.1988; 0.9984 0.1567 0.4372; 0.1499 0.4028 0.4486; 0.0013 0.9884 0.6857; 0.1663 0.2078 0.6767; 0.0032 0.1648 0.9387; 0.1646 0.4109 0.9873; 0.0138 0.4882 0.2073; 0.1875 0.7816 0.1699; 0.9993 0.6694 0.4765; 0.1501 0.9105 0.4330; 0.0060 0.5231 0.6905; 0.1595 0.7605 0.7013; 0.9994 0.6672 0.9523; 0.1662 0.9219 0.9386; 0.3357 0.0084 0.1958; 0.5031 0.2489 0.1890; 0.3358 0.1774 0.4326; 0.5167 0.4040 0.4558; 0.3327 0.9906 0.6954; 0.4981 0.2238 0.6846; 0.3262 0.1632 0.9422; 0.4568 0.4016 0.9307; 0.3365 0.4827 0.2184; 0.5027 0.7729 0.1817; 0.3317 0.6912 0.4449; 0.5148 0.9162 0.4355; 0.3437 0.5133 0.6671; 0.5092 0.7665 0.6859; 0.3374 0.6589 0.9648; 0.4808 0.9214 0.9364; 0.6631 0.0071 0.1954; 0.8338 0.2256 0.1961; 0.6667 0.1603 0.4401; 0.8339 0.4105 0.4705; 0.6665 0.9931 0.6960; 0.8359 0.2083 0.6788; 0.6667 0.1845 0.9333; 0.8547 0.4046 0.9904; 0.6550 0.5004 0.2247; 0.8118 0.7805 0.1705; 0.6707 0.6726 0.4614; 0.8327 0.9147 0.4406; 0.6548 0.5259 0.6950; 0.8359 0.7588 0.6999; 0.6637 0.7076 0.9284; 0.8508 0.9249 0.9321"}}, "run_times": ["one phase's search with PET-MAD, and its r²SCAN+rVV10 relaxations in our DFT code, 6 runs (96 atoms): 119 to 252 s each on 8 vCPUs (AMD EPYC).", "one route's r²SCAN+rVV10 relaxations and elastic bands in our DFT code, with starts and steps from PET-MAD (96 atoms): 1,152 s on 8 vCPUs (AMD EPYC).", "r²SCAN+rVV10 single points in our DFT code, with a search for lower electronic states and Bader charges (96 atoms): 429 s on 16 vCPUs (Intel Xeon).", "the phases, bands and saddle relaxed again in r²SCAN, in our DFT code, with steps from PET-MAD (96 atoms): 595 s on 8 vCPUs (AMD EPYC).", "r²SCAN single points in our DFT code, with a search for lower electronic states (96 atoms): 200 s on 16 vCPUs (AMD EPYC).", "the phases, bands and saddle relaxed again in PBEsol, in our DFT code, with steps from PET-MAD (96 atoms): 481 s on 8 vCPUs (AMD EPYC).", "PBEsol single points in our DFT code, with a search for lower electronic states (96 atoms): 45 s on 16 vCPUs (AMD EPYC).", "the phases, bands and saddle relaxed again in LDA, in our DFT code, with steps from PET-MAD (96 atoms): 577 s on 8 vCPUs (AMD EPYC).", "LDA single points in our DFT code, with a search for lower electronic states (96 atoms): 40 s on 16 vCPUs (AMD EPYC).", "HSE06 single points in our DFT code, with a search for lower electronic states (96 atoms): 47 s on one H200."]}